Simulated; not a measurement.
{"title": "Diffusion of Sb through IrO₂, by Ir vacancies", "series": ["Guests in IrO₂, on the Ir site", "Sb in conducting borides, oxides and phosphides, on a metal's site"], "method": "Plane-wave PAW DFT in our DFT code, in a neutral periodic cell of the ideal crystal, of fixed size, at 0 K, with no zero-point energy or spin–orbit coupling. The learned potential PET-MAD-S 1.6 proposed starting structures, and gives none of the values. r²SCAN relaxed them with quicker settings: a 2×2×2 k-mesh, a smearing of 0.2 eV, coarser grids, larger cores for a host's late metals, and plane waves that fade out around 390 eV. r²SCAN's energies are single points at those structures, on a 5×5×5 mesh (interpolated from a coarser one) with that cutoff at 570 eV and a search for lower electronic and magnetic states, and are extrapolated from a smearing of 0.1 eV to none. PBEsol, RPBE and optB86b-vdW gave single points on the coarse mesh, with spin only where r²SCAN has moments and with those structures stretched to each one's own lattice, and take r²SCAN's correction for the mesh.", "search": "The potential found 18 forms and tried 116 paths between them. r²SCAN then made 19 relaxations, screened the saddles that could matter by single points, and made 16 climbing-image elastic bands, from bent starts. No saddle's vibrations were calculated. The search allows one vacancy, within 5.7 Å of the guest, and at most one host atom on a wrong site, so it leaves out clusters of vacancies. This is diffusion through the perfect lattice, while in a real film grain boundaries are often much faster.", "definitions": "The migration barrier is the highest saddle of the lowest path found on which the guest can travel without end, over the defect's lowest form. The pair has to travel as a whole, so the vacancy must also get round the guest, or leave it and come back. A binding energy is positive where the two attract. The activation energies are the highest saddle over the lone guest on its site, with and without the cost of making the vacancy, and hold at low temperature while few guests are paired. But where a vacancy costs less than the binding energy, most guests on these sites are paired in equilibrium, so the one with equilibrium vacancies counts from the pair, and equals the migration barrier. Clusters aren't allowed for. A guest that prefers another sort of site has to pay that difference too. A removed host atom goes to a reservoir at either of two limits. Each is where the host meets that pure element (face-centred cubic Ir; O₂ gas) or, if that comes first, where the other element's vacancies cost nothing. Each method has its own limits, which are named as in r²SCAN. These are outer bounds, which ignore antisites, the host's other compounds and any that the guest would form. A relaxation volume is by how much the defect would swell the crystal at a fixed shape (which the bulk modulus also assumes), and directions are on the conventional cell's three axes.", "known_errors": "Against measurements, the main method's activation energies with equilibrium vacancies, taken at a pure element's chemical potential or midway between the two and not at these records' narrower limits, were 51% off on average (2.25 eV, and at worst 101% too high, for Mo in MoSi₂) for 10 cases in TiC, ZrC, NbC, NiAl, MoSi₂, TiSi₂, CoSi₂ and TiN, and 9 were too high. That misses our mark for the values. The other functionals erred alike. The cell's size and the search's limits explain a part. The rest, which wasn't tested, is probably that real samples are off stoichiometry, and diffuse by clusters of defects or along boundaries. So diffusion in a real film may be many decades faster. The barrier wasn't checked apart from the other terms. In tests, a final mesh 1.6 times as dense moved 9 barriers by 0.01 eV on average (0.4% of their size, and 0.03 eV at most), and 21 vacancies' formation energies by 0.03 eV on average (1.4% of their size, and 0.13 eV at most). Cells of twice the size moved 14 barriers by 0.09 eV on average (3.0% of their size, and 0.39 eV at most), and 12 vacancies' formation energies by 0.07 eV on average (2.3% of their size, and 0.29 eV at most). VASP in our DFT code's place moved 7 barriers by 0.01 eV on average (0.3% of their size, and 0.02 eV at most), and 4 vacancies' formation energies by 0.01 eV on average (0.3% of their size, and 0.02 eV at most). The search can miss a lower path or form. Of 53 routes that a test searched again, twice as hard and with other potentials, 4 ended with a saddle or a resting form over 0.1 eV lower, and 2 with one that much higher, by up to 23% of the barrier. Binding energies are less sure in proportion. The denser mesh moved 7 of them by 0.03 eV on average (9% of their size, and 0.06 eV at most), and the larger cells moved 10 by 0.04 eV (10%, and 0.14 eV at most).", "doubts": ["Some of these results are doubtful; see the notes after them."], "host": {"name": "IrO₂", "structure": "rutile", "space_group": "P4_2/mnm (136)", "r²SCAN lattice constants, Å": [4.488, 4.488, 3.161], "r²SCAN bulk modulus, GPa": 305, "supercell": "144 sites, at least 12.69 Å from their images", "formation energy, eV per atom": {"r²SCAN": -0.95, "PBEsol": -0.88, "RPBE": -0.61, "optB86b-vdW": -0.95}, "r²SCAN mean Bader charges, e": {"Ir": 1.86, "O": -0.93}, "r²SCAN chemical potentials, in eV from the pure elements'": {"Ir-rich": {"Ir": 0.0, "O": -1.43}, "O-rich": {"Ir": -2.86, "O": 0.0}}}, "values": {"migration barrier, eV": {"r²SCAN": 5.06, "PBEsol": 4.9, "RPBE": 4.26, "optB86b-vdW": 4.75}, "vacancy's formation energy, eV": {"against pure Ir": {"r²SCAN": 3.88, "PBEsol": 2.99, "RPBE": 2.2, "optB86b-vdW": 3.08}, "Ir-rich": {"r²SCAN": 3.88, "PBEsol": 2.99, "RPBE": 2.2, "optB86b-vdW": 3.08}, "O-rich": {"r²SCAN": 1.02, "PBEsol": 0.34, "RPBE": 0.38, "optB86b-vdW": 0.24}}, "activation energy with equilibrium vacancies, eV": {"Ir-rich": {"r²SCAN": 8.61, "PBEsol": 7.52, "RPBE": 6.17, "optB86b-vdW": 7.47}, "O-rich": {"r²SCAN": 5.75, "PBEsol": 4.9, "RPBE": 4.34, "optB86b-vdW": 4.75}}, "binding energy of the lowest pair, eV": {"r²SCAN": 0.32, "PBEsol": 0.37, "RPBE": 0.29, "optB86b-vdW": 0.36}, "activation energy at a fixed concentration of vacancies, eV": {"r²SCAN": 4.73, "PBEsol": 4.53, "RPBE": 3.97, "optB86b-vdW": 4.39}, "r²SCAN binding energy of a pair 5.49 Å apart, partly with the quicker settings, eV": -0.01, "the path's highest hop that moves the guest": {"in which": "the guest moves 3.35 Å", "its top over the lowest pair, eV": {"r²SCAN": 3.88, "PBEsol": 3.31, "RPBE": 3.16, "optB86b-vdW": 3.23}}, "directions": "That barrier is for travel in all three dimensions.", "agreement": "r²SCAN, PBEsol, RPBE and optB86b-vdW put the migration barrier from 4.26 to 5.06 eV, a spread of 16% of r²SCAN's value."}, "rates": {"about": "Each is log₁₀ of a rate in s⁻¹, as ν exp(−E/kT) with that functional's energy. ν is 4.5 THz, the frequency in a sine-shaped well of the limiting hop's r²SCAN height, length and mass. That leaves out the entropy and the number of equivalent hops, which can add two or more decades, and an error of 0.1 eV is 0.75 decades at 400 °C.", "one pair's passages over the highest saddle": {"100 °C": {"r²SCAN": -55.6, "PBEsol": -53.5, "RPBE": -44.8, "optB86b-vdW": -51.5}, "400 °C": {"r²SCAN": -25.2, "PBEsol": -24.0, "RPBE": -19.2, "optB86b-vdW": -22.9}, "800 °C": {"r²SCAN": -11.1, "PBEsol": -10.4, "RPBE": -7.3, "optB86b-vdW": -9.7}}}, "the lowest form, in r²SCAN": {"form": "The guest is on a site of Ir, 0.11 Å from its centre. Empty site: Ir (3.4 Å from the guest).", "guest's nearest atoms' distances, Å": {"O": [1.94, 1.99, 1.99, 2.0, 2.03, 2.05]}, "guest's Bader charge, e": 3.01, "guest's Bader volume, Å³": 9.4, "guest's moment, μB": 0.0, "relaxation volume, Å³": -0.9, "atoms around the guest (x y z from it, Å)": "O -0.80 0.80 1.57; O -1.33 -1.48 -0.06; O 1.48 1.33 -0.06; O -0.81 0.81 -1.63; O 0.95 -0.95 1.52; O 0.91 -0.91 -1.60; Ir 0.07 -0.07 3.09; Ir 0.06 -0.06 -3.21; O -3.06 1.30 -0.11; O -1.30 3.06 -0.11"}, "the highest saddle, in r²SCAN": {"on a hop in which": "an atom of Ir moves 1.73 Å", "that atom's nearest atoms' distances, Å": {"O": [1.75, 1.89, 1.93, 2.17]}, "guest's nearest atoms' distances, Å": {"O": [1.9, 2.01, 2.02, 2.02, 2.02, 2.03]}, "guest's Bader charge, e": 3.01, "guest's Bader volume, Å³": 9.4, "guest's moment, μB": 0.0, "relaxation volume, Å³": 5.4, "atoms around the guest (x y z from it, Å)": "O 1.37 1.31 -0.02; O -1.42 -1.43 -0.01; O 0.81 -0.93 1.60; O -0.95 0.79 1.60; O -0.95 0.80 -1.60; O 0.79 -0.96 -1.60; Ir -0.05 -0.06 -3.18; Ir -0.04 -0.04 3.19; O 3.06 -1.45 -0.01; O -1.52 3.08 -0.01; O -3.17 1.34 -0.01; O 1.35 -3.17 -0.02; Ir 2.19 2.22 -1.54"}, "path": {"about": "Energies here are r²SCAN's with the quicker settings, over form A, which is the lowest with the final ones. These hops can be repeated without end, and each round advances the guest by 2.24 Å along [0 1 0] on average.", "forms": {"A": {"energy, eV": 0.0, "form": "The guest is on a site of Ir, 0.11 Å from its centre. Empty site: Ir (3.4 Å from the guest)."}, "B": {"energy, eV": 0.18, "form": "The guest is on a site of Ir, 0.09 Å from its centre. Empty site: Ir (3.5 Å from the guest)."}, "C": {"energy, eV": 2.59, "form": "The guest is on a site of Ir, 0.08 Å from its centre. Empty or shared sites: Ir (3.5 Å from the guest), Ir (5.4 Å from the guest). An atom of Ir (4.7 Å from the guest) lies off the sites, 1.84 Å from an atom of O."}, "D": {"energy, eV": 4.82, "form": "The guest is on a site of Ir, 0.06 Å from its centre. Empty or shared sites: Ir (3.5 Å from the guest), Ir (5.4 Å from the guest). An atom of Ir (4.8 Å from the guest) lies off the sites, 1.79 Å from an atom of O."}, "E": {"energy, eV": 0.33, "form": "The guest is on a site of Ir, 0.0 Å from its centre. Empty site: Ir (5.5 Å from the guest)."}, "F": {"energy, eV": 2.4, "form": "The guest is on a site of Ir, 0.1 Å from its centre. Empty or shared sites: Ir (3.4 Å from the guest), Ir (5.4 Å from the guest). An atom of Ir (3.8 Å from the guest) lies off the sites, 1.84 Å from an atom of O."}}, "hops": [{"from": "A", "to": "B", "in which": "the guest moves 3.35 Å", "top, eV": 3.89}, {"from": "B", "to": "C", "in which": "an atom of Ir moves 1.26 Å", "top, eV": 3.39}, {"from": "C", "to": "D", "in which": "an atom of Ir moves 1.73 Å", "top, eV": 5.06}, {"from": "D", "to": "E", "in which": "an atom of Ir moves 1.8 Å", "top, eV": 5.02}, {"from": "E", "to": "F", "in which": "an atom of Ir moves 1.29 Å", "top, eV": 3.34}, {"from": "F", "to": "A", "in which": "an atom of Ir moves 2.34 Å", "top, eV": 4.88}]}, "notes_on_the_results": {"doubts": ["The final run for another saddle fell 0.12 eV into another electronic or magnetic state, and the atoms weren't relaxed again."]}, "run_times": ["r²SCAN relaxation of the perfect supercell, in our DFT code (144 atoms): 59 s on 16 vCPUs (AMD EPYC).", "r²SCAN single points at the full cutoff, on the fine mesh with a search for lower electronic states, and on the coarse mesh, in our DFT code, 2 runs (143 to 144 atoms): 539 to 2,387 s each on 32 vCPUs (AMD EPYC).", "single points in PBEsol, RPBE, optB86b-vdW, in our DFT code, 2 runs (143 to 144 atoms): 159 to 240 s each on 8 vCPUs (AMD EPYC).", "relaxations of a reference crystal or molecule in each functional, in our DFT code, 8 runs (1 to 6 atoms): 8 to 62 s each on 8 vCPUs (AMD EPYC).", "a search for forms and paths with the learned potential PET-MAD-S 1.6, which only proposes structures (143 atoms): 5,077 s on 8 vCPUs (AMD EPYC).", "a stretch of the search for the lowest path, which is many r²SCAN relaxations and elastic bands, in our DFT code (143 atoms): 571 s on one H100.", "r²SCAN single points at the full cutoff, on the fine mesh with a search for lower electronic states, and on the coarse mesh, in our DFT code, 8 runs (143 to 144 atoms): 66 to 165 s each on one H100.", "single points in PBEsol, RPBE, optB86b-vdW, in our DFT code, 2 runs (143 to 144 atoms): 12 to 188 s each on one H100.", "a search for single sites' forms with the learned potential PET-MAD-S 1.6, which only proposes structures, 2 runs (143 to 144 atoms): 128 to 1,328 s each on 4 vCPUs (AMD EPYC, Intel Xeon).", "r²SCAN relaxations of one site, in our DFT code, 2 runs (143 to 144 atoms): 71 to 118 s each on 8 vCPUs (AMD EPYC, AMD EPYC 9755)."]}